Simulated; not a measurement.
{"formula": "ZrRh5Al4", "space_group": "P4/mmm", "property": "electric field gradients and quadrupole couplings", "method": {"name": "r²SCAN", "program": "dft", "known_error": "In our tests on 74 crystals, 83 quadrupole couplings of various elements lay typically 10% from the measured ones, and within 25% four times in five, though small ones can be far off."}, "notes": ["The gradients are for atoms at rest. Vzz is the tensor's principal value of largest size. A coupling is the size of eQVzz/h, for the isotope's tabulated quadrupole moment Q (Stone, IAEA, INDC(NDS)-0833, 2021). A site's number counts its element's sites in the structure's order."], "caution": "Some of these results are doubtful; see the notes after them.", "values": {"sites": {"Zr": {"Vzz_1e21_V_per_m2": -8.36, "asymmetry": 0.0, "isotope": "91Zr", "quadrupole_coupling_size_MHz": 35.6, "highest_NQR_line_MHz": 10.7}, "Rh1": {"Vzz_1e21_V_per_m2": -0.89, "asymmetry": 0.0}, "Rh2": {"Vzz_1e21_V_per_m2": -0.41, "asymmetry": 0.0}, "Rh3": {"Vzz_1e21_V_per_m2": -1.33, "asymmetry": 0.0}, "Al1": {"Vzz_1e21_V_per_m2": -0.39, "asymmetry": 0.0, "Vzz_axis": "along c", "isotope": "27Al", "quadrupole_coupling_size_MHz": 1.39, "highest_NQR_line_MHz": 0.416}, "Al2": {"Vzz_1e21_V_per_m2": 0.05, "asymmetry": 0.0, "Vzz_axis": "along c", "isotope": "27Al", "quadrupole_coupling_size_MHz": 0.161, "highest_NQR_line_MHz": 0.048}}}, "structure": {"cell": {"a": 2.968, "c": 15.953}, "sites": [["Zr", "1a", 0, 0, 0], ["Rh", "1d", 0.5, 0.5, 0.5], ["Rh", "2h", 0.5, 0.5, 0.1236], ["Rh", "2h", 0.5, 0.5, 0.3133], ["Al", "2g", 0, 0, 0.2145], ["Al", "2g", 0, 0, 0.4054]], "relaxed_in": "r²SCAN", "starting_structure": "a calculated one from the Alexandria database"}, "ground_state": {"method": "r²SCAN", "program": "dft", "energy_above_hull_meV_per_atom": 23, "magnetic_order": "none"}, "notes_on_the_results": {"notes": ["By Löwdin's projections, Al1's p orbital along the axis of Vzz holds 0.79 electrons, and the two across it 0.72 each on average; Al2's p orbital along the axis of Vzz holds 0.72 electrons, and the two across it 0.72 each on average. These counts move charge from anions to cations, so they compare only between sites with like neighbours, and to about 0.03 electron. In our tests an imbalance of under 0.2 electron followed the gradient poorly.", "At Zr, Rh1, Rh2 and Rh3, a coarser mesh of k-points may change the gradient by up to a quarter, or by 0.04 × 10²¹ V/m² where it is small."]}, "run_times": {"this_property": ["r²SCAN single point with electric field gradients (10 atoms, 2,904 k-points): 13 s on 16 vCPUs (AMD EPYC).", "r²SCAN single point with electric field gradients (10 atoms, 1,350 k-points): 26 s on 4 vCPUs (AMD EPYC).", "r²SCAN single point (10 atoms, 676 k-points): 18 s on 4 vCPUs (AMD EPYC).", "Together these used 6.4 vCPU-minutes."]}}